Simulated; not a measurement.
{"formula": "Ca2P2Se6", "space_group": "P2_1/c", "property": "infrared spectrum", "method": {"name": "r²SCAN, from the harmonic vibrations at Γ and the Born charges", "program": "dft", "known_error": "In our tests of r²SCAN on 200 measured infrared and Raman lines of 41 crystals, half of the frequencies were within 1.6% and nine in ten within 7%, soft ones worst, but no intensity was compared with a measurement."}, "notes": ["By symmetry, the optical modes are 15Ag + 15Bg, seen in Raman spectra alone; and 14Au + 13Bu, seen in infrared spectra alone.", "Only a few kinds of bond are examined in naming a mode's motion, so it may also stretch others.", "The lines are at their harmonic, transverse frequencies. Stability away from Γ wasn't calculated. Intensities are areas, averaged over directions and for a mole of the formula as it's written. A relative one has the largest as 100, and is null where symmetry forbids the line. Brackets give the direction of the field that is absorbed. Only the main shares of the kinetic energy are given.", "The remaining notes are on the crystal's structure and ground state.", "The gap in r²SCAN is typically 20 to 30% too narrow, by our tests."], "caution": "The crystal's structure or ground state is in some doubt; see the notes after the results.", "values": {"infrared_active_lines": 27, "strongest_line_cm-1": 448, "its_intensity_km_per_mol": 372, "total_intensity_km_per_mol": 2140, "highest_polar_longitudinal_frequency_cm-1": 475, "lines": [{"frequency_cm-1": 40, "symmetry": "Au (∥ b)", "relative_intensity": 0, "raman_active": false, "kinetic_energy": "Se 79%, Ca 17%"}, {"frequency_cm-1": 51, "symmetry": "Bg", "relative_intensity": null, "raman_active": true, "kinetic_energy": "Se 84%", "motion": "turns P₂Se₆ groups"}, {"frequency_cm-1": 61, "symmetry": "Bu (⊥ b)", "relative_intensity": 5, "raman_active": false, "kinetic_energy": "Se 80%", "motion": "shifts P₂Se₆ groups"}, {"frequency_cm-1": 65, "symmetry": "Ag", "relative_intensity": null, "raman_active": true, "kinetic_energy": "Se 84%", "motion": "turns P₂Se₆ groups"}, {"frequency_cm-1": 69, "symmetry": "Au (∥ b)", "relative_intensity": 0, "raman_active": false, "kinetic_energy": "Se 83%"}, {"frequency_cm-1": 73, "symmetry": "Ag", "relative_intensity": null, "raman_active": true, "kinetic_energy": "Se 91%", "motion": "turns P₂Se₆ groups"}, {"frequency_cm-1": 78, "symmetry": "Bg", "relative_intensity": null, "raman_active": true, "kinetic_energy": "Se 86%", "motion": "turns P₂Se₆ groups"}, {"frequency_cm-1": 79, "symmetry": "Bu (⊥ b)", "relative_intensity": 0, "raman_active": false, "kinetic_energy": "Se 96%", "motion": "bends P₂Se₆ groups"}, {"frequency_cm-1": 85, "symmetry": "Ag", "relative_intensity": null, "raman_active": true, "kinetic_energy": "Se 79%, Ca 19%", "motion": "turns P₂Se₆ groups"}, {"frequency_cm-1": 86, "symmetry": "Bg", "relative_intensity": null, "raman_active": true, "kinetic_energy": "Se 88%", "motion": "turns P₂Se₆ groups"}, {"frequency_cm-1": 91, "symmetry": "Au (∥ b)", "relative_intensity": 0, "raman_active": false, "kinetic_energy": "Se 83%, Ca 15%", "motion": "bends P₂Se₆ groups"}, {"frequency_cm-1": 91, "symmetry": "Ag", "relative_intensity": null, "raman_active": true, "kinetic_energy": "Ca 54%, Se 45%"}, {"frequency_cm-1": 95, "symmetry": "Au (∥ b)", "relative_intensity": 0, "raman_active": false, "kinetic_energy": "Se 84%", "motion": "shifts P₂Se₆ groups"}, {"frequency_cm-1": 96, "symmetry": "Bu (⊥ b)", "relative_intensity": 7, "raman_active": false, "kinetic_energy": "Se 88%", "motion": "bends P₂Se₆ groups"}, {"frequency_cm-1": 103, "symmetry": "Bg", "relative_intensity": null, "raman_active": true, "kinetic_energy": "Se 78%, Ca 21%", "motion": "bends P₂Se₆ groups"}, {"frequency_cm-1": 105, "symmetry": "Ag", "relative_intensity": null, "raman_active": true, "kinetic_energy": "Se 75%, Ca 24%"}, {"frequency_cm-1": 106, "symmetry": "Bg", "relative_intensity": null, "raman_active": true, "kinetic_energy": "Se 79%, Ca 21%", "motion": "bends P₂Se₆ groups"}, {"frequency_cm-1": 107, "symmetry": "Au (∥ b)", "relative_intensity": 0, "raman_active": false, "kinetic_energy": "Se 83%", "motion": "bends P₂Se₆ groups"}, {"frequency_cm-1": 107, "symmetry": "Bu (⊥ b)", "relative_intensity": 70, "raman_active": false, "kinetic_energy": "Ca 60%, Se 38%"}, {"frequency_cm-1": 116, "symmetry": "Ag", "relative_intensity": null, "raman_active": true, "kinetic_energy": "Se 79%, Ca 21%", "motion": "bends P₂Se₆ groups"}, {"frequency_cm-1": 117, "symmetry": "Au (∥ b)", "relative_intensity": 2, "raman_active": false, "kinetic_energy": "Se 63%, Ca 34%", "motion": "bends P₂Se₆ groups"}, {"frequency_cm-1": 122, "symmetry": "Bu (⊥ b)", "relative_intensity": 34, "raman_active": false, "kinetic_energy": "Se 69%, Ca 30%", "motion": "bends P₂Se₆ groups"}, {"frequency_cm-1": 128, "symmetry": "Bu (⊥ b)", "relative_intensity": 2, "raman_active": false, "kinetic_energy": "Se 73%, Ca 20%", "motion": "bends P₂Se₆ groups"}, {"frequency_cm-1": 130, "symmetry": "Au (∥ b)", "relative_intensity": 26, "raman_active": false, "kinetic_energy": "Se 54%, Ca 43%"}, {"frequency_cm-1": 131, "symmetry": "Ag", "relative_intensity": null, "raman_active": true, "kinetic_energy": "Se 64%, Ca 31%", "motion": "bends P₂Se₆ groups"}, {"frequency_cm-1": 132, "symmetry": "Bu (⊥ b)", "relative_intensity": 12, "raman_active": false, "kinetic_energy": "Se 67%, Ca 25%", "motion": "bends P₂Se₆ groups"}, {"frequency_cm-1": 134, "symmetry": "Au (∥ b)", "relative_intensity": 7, "raman_active": false, "kinetic_energy": "Se 67%, Ca 27%", "motion": "bends P₂Se₆ groups"}, {"frequency_cm-1": 134, "symmetry": "Bg", "relative_intensity": null, "raman_active": true, "kinetic_energy": "Se 86%", "motion": "bends P₂Se₆ groups"}, {"frequency_cm-1": 141, "symmetry": "Ag", "relative_intensity": null, "raman_active": true, "kinetic_energy": "Se 68%, Ca 26%", "motion": "bends P₂Se₆ groups"}, {"frequency_cm-1": 145, "symmetry": "Bg", "relative_intensity": null, "raman_active": true, "kinetic_energy": "Se 71%, Ca 23%", "motion": "bends P₂Se₆ groups"}, {"frequency_cm-1": 151, "symmetry": "Ag", "relative_intensity": null, "raman_active": true, "kinetic_energy": "Se 61%, Ca 35%", "motion": "bends P₂Se₆ groups"}, {"frequency_cm-1": 151, "symmetry": "Bg", "relative_intensity": null, "raman_active": true, "kinetic_energy": "Se 66%, Ca 28%", "motion": "bends P₂Se₆ groups"}, {"frequency_cm-1": 153, "symmetry": "Au (∥ b)", "relative_intensity": 19, "raman_active": false, "kinetic_energy": "Se 54%, Ca 35%", "motion": "bends P₂Se₆ groups"}, {"frequency_cm-1": 157, "symmetry": "Bg", "relative_intensity": null, "raman_active": true, "kinetic_energy": "Ca 74%, Se 24%"}, {"frequency_cm-1": 157, "symmetry": "Bu (⊥ b)", "relative_intensity": 69, "raman_active": false, "kinetic_energy": "Se 52%, Ca 41%"}, {"frequency_cm-1": 163, "symmetry": "Ag", "relative_intensity": null, "raman_active": true, "kinetic_energy": "Se 73%, Ca 22%", "motion": "bends P₂Se₆ groups"}, {"frequency_cm-1": 165, "symmetry": "Au (∥ b)", "relative_intensity": 6, "raman_active": false, "kinetic_energy": "Ca 66%, Se 31%"}, {"frequency_cm-1": 169, "symmetry": "Bg", "relative_intensity": null, "raman_active": true, "kinetic_energy": "Se 61%, Ca 35%"}, {"frequency_cm-1": 177, "symmetry": "Bu (⊥ b)", "relative_intensity": 2, "raman_active": false, "kinetic_energy": "Ca 55%, Se 41%"}, {"frequency_cm-1": 183, "symmetry": "Bg", "relative_intensity": null, "raman_active": true, "kinetic_energy": "Ca 52%, Se 48%"}, {"frequency_cm-1": 183, "symmetry": "Ag", "relative_intensity": null, "raman_active": true, "kinetic_energy": "Se 51%, Ca 47%"}, {"frequency_cm-1": 190, "symmetry": "Bu (⊥ b)", "relative_intensity": 22, "raman_active": false, "kinetic_energy": "Se 66%, Ca 19%, P 16%", "motion": "bends P₂Se₆ groups"}, {"frequency_cm-1": 196, "symmetry": "Au (∥ b)", "relative_intensity": 42, "raman_active": false, "kinetic_energy": "Se 69%, Ca 21%", "motion": "bends P₂Se₆ groups"}, {"frequency_cm-1": 222, "symmetry": "Bg", "relative_intensity": null, "raman_active": true, "kinetic_energy": "Se 97%"}, {"frequency_cm-1": 224, "symmetry": "Ag", "relative_intensity": null, "raman_active": true, "kinetic_energy": "Se 97%"}, {"frequency_cm-1": 299, "symmetry": "Bu (⊥ b)", "relative_intensity": 24, "raman_active": false, "kinetic_energy": "P 59%, Se 41%", "motion": "stretches P–Se symmetrically"}, {"frequency_cm-1": 304, "symmetry": "Au (∥ b)", "relative_intensity": 31, "raman_active": false, "kinetic_energy": "P 62%, Se 37%", "motion": "stretches P–Se symmetrically"}, {"frequency_cm-1": 448, "symmetry": "Bu (⊥ b)", "relative_intensity": 100, "raman_active": false, "kinetic_energy": "P 81%, Se 19%", "motion": "stretches P–Se antisymmetrically"}, {"frequency_cm-1": 454, "symmetry": "Ag", "relative_intensity": null, "raman_active": true, "kinetic_energy": "P 86%", "motion": "stretches P–Se antisymmetrically"}, {"frequency_cm-1": 458, "symmetry": "Bg", "relative_intensity": null, "raman_active": true, "kinetic_energy": "P 85%", "motion": "stretches P–Se antisymmetrically"}, {"frequency_cm-1": 459, "symmetry": "Au (∥ b)", "relative_intensity": 8, "raman_active": false, "kinetic_energy": "P 80%, Se 19%", "motion": "stretches P–Se antisymmetrically"}, {"frequency_cm-1": 462, "symmetry": "Au (∥ b)", "relative_intensity": 42, "raman_active": false, "kinetic_energy": "P 81%, Se 18%", "motion": "stretches P–Se antisymmetrically"}, {"frequency_cm-1": 469, "symmetry": "Ag", "relative_intensity": null, "raman_active": true, "kinetic_energy": "P 86%", "motion": "stretches P–Se antisymmetrically"}, {"frequency_cm-1": 469, "symmetry": "Bu (⊥ b)", "relative_intensity": 45, "raman_active": false, "kinetic_energy": "P 81%, Se 17%", "motion": "stretches P–Se antisymmetrically"}, {"frequency_cm-1": 476, "symmetry": "Bg", "relative_intensity": null, "raman_active": true, "kinetic_energy": "P 89%", "motion": "stretches P–Se antisymmetrically"}, {"frequency_cm-1": 481, "symmetry": "Ag", "relative_intensity": null, "raman_active": true, "kinetic_energy": "P 96%"}, {"frequency_cm-1": 485, "symmetry": "Bg", "relative_intensity": null, "raman_active": true, "kinetic_energy": "P 92%", "motion": "stretches P–Se antisymmetrically"}]}, "structure": {"cell": {"a": 6.897, "b": 7.575, "c": 11.697, "beta": 124.04}, "sites": [["Ca", "4e", 0.2145, 0.1154, 0.2529], ["P", "4e", 0.1289, 0.6064, 0.0636], ["Se", "4e", 0.0947, 0.1898, 0.9352], ["Se", "4e", 0.2737, 0.7011, 0.9493], ["Se", "4e", 0.3877, 0.0127, 0.7631]], "relaxed_in": "r²SCAN", "starting_structure": "a measured one from the Crystallography Open Database"}, "ground_state": {"method": "r²SCAN", "program": "dft", "energy_above_hull_meV_per_atom": 0, "magnetic_order": "none"}, "notes_on_the_results": {"notes": ["The Born charges, as means over directions and each element's atoms, are 2.57 for Ca, 1.82 for P and −1.46 for Se. A line's dipole needn't follow from the mean Born charges, since their principal values run from 1.26 to 2.22 for P and from −2.07 to −1.08 for Se.", "The remaining notes are on the crystal's structure and ground state.", "Learned potentials relaxed some other structures of this formula and put them higher, and DFT didn't calculate them, so one may still be lower."]}, "run_times": {"this_property": ["r²SCAN DFPT Γ-point phonons, permittivity and Born charges with their ground state (20 atoms, 36 k-points, further k-points of its own for the field's response): 1.9 min on 16 vCPUs (AMD EPYC)."]}}